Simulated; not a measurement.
{"series": "Interstitial Cr at the dislocations of Si", "what_changes": "the dislocation", "about": "These values are gathered from the members' own records, and the series may have further members that aren't given here. A pair of members is compared in the methods that have both. The methods disagree on it if two put it in opposite orders, each by more than any stated margin, and it's otherwise too close to tell if one is within that margin. Signs are counted likewise. A percentage is null where the mean size is within the margin. Agreement between methods doesn't show that they're right.", "quantities": [{"quantity": "the binding energy at the best place found, with the Fermi level at mid-gap unless a note says otherwise, in eV (positive for attraction)", "methods_and_checks": ["Plane-wave PAW DFT, on periodic arrays of dislocations 1 to 4 nm apart. r²SCAN relaxed the structures, and the other methods are single points. This kind of calculation missed its small check against measurements. In Si, r²SCAN binds neutral O 44% and neutral B 90% more strongly than measured, and neutral Au 53% more weakly, though measurements average over sites. A weaker check of sites, mostly against images of nitride alloys, passed with 9 of 10: in eight cases in GaN, AlN and diamond (four from one experiment) r²SCAN puts the solute on the observed side of the core, as its size alone would, and in GaN it picks the dislocation that gathers more Al, but not the one that gathers more Mg. Binding energies in other hosts, and the charge levels, are unchecked."], "members": [{"member": "30° Shockley partial", "note": "Its charge is +1 at the core and +1 in the perfect crystal.", "r²SCAN": 0.41, "HSE06": 0.57, "dielectric-dependent r²SCAN hybrid": 0.49}, {"member": "90° Shockley partial (double period)", "note": "Its charge is +1 at the core and +1 in the perfect crystal.", "r²SCAN": 0.4, "HSE06": 0.5, "dielectric-dependent r²SCAN hybrid": 0.45}, {"member": "90° Shockley partial (single period)", "note": "Its charge is +1 at the core and +1 in the perfect crystal. Its record lists doubts.", "r²SCAN": 0.37, "HSE06": 0.47, "dielectric-dependent r²SCAN hybrid": 0.42}, {"member": "Frank partial of interstitial type", "note": "Its charge is +1 at the core and +1 in the perfect crystal.", "r²SCAN": 0.38, "HSE06": 0.49, "dielectric-dependent r²SCAN hybrid": 0.42}, {"member": "Frank partial of vacancy type", "note": "Its charge is +1 at the core and +1 in the perfect crystal.", "r²SCAN": 0.52, "HSE06": 0.49, "dielectric-dependent r²SCAN hybrid": 0.51}, {"member": "perfect 60° dislocation (glide set)", "note": "Its charge is +1 at the core and +1 in the perfect crystal. In r²SCAN the clean cell would itself take up charge at that Fermi level, so the neutral line isn't the true reference there.", "r²SCAN": 0.52, "HSE06": 0.66, "dielectric-dependent r²SCAN hybrid": 0.59}, {"member": "perfect screw dislocation (glide set)", "note": "Its charge is +1 at the core and +1 in the perfect crystal. Its record lists doubts.", "r²SCAN": 0.67, "HSE06": 0.78, "dielectric-dependent r²SCAN hybrid": 0.72}], "agreement": {"margin": 0.03, "all methods": {"on_each_member's_sign": {"agree": 7, "disagree": 0}, "on_each_pair's_order": {"agree": 11, "disagree": 1, "too_close_to_tell": 9}}, "HSE06 against r²SCAN": {"on_each_member's_sign": {"agree": 7, "disagree": 0}, "on_each_pair's_order": {"agree": 11, "disagree": 1, "too_close_to_tell": 9}, "mean_difference": 0.0986, "mean_absolute_difference_as_percent_of_the_mean_size": 22.9, "mean_absolute_difference_in_changes_between_members_as_percent_of_their_mean_size": 50.8}, "dielectric-dependent r²SCAN hybrid against r²SCAN": {"on_each_member's_sign": {"agree": 7, "disagree": 0}, "on_each_pair's_order": {"agree": 14, "disagree": 0, "too_close_to_tell": 7}, "mean_difference": 0.0471, "mean_absolute_difference_as_percent_of_the_mean_size": 10.7, "mean_absolute_difference_in_changes_between_members_as_percent_of_their_mean_size": 25.4}}}]}